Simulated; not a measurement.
{"formula": "Sr3Rh2O9", "space_group": "R-3c", "property": "effective masses", "method": {"name": "r²SCAN without spin–orbit coupling or phonons, as the bare bands' conductivity masses, averaged over each edge's carriers at 300 K", "program": "The DFT code and BoltzTraP2 26.3.1"}, "notes": ["A carrier's mass is the harmonic mean over directions.", "The distance to the next band is the least at one k-point, among the states within 0.1 eV of the edge.", "The moments are held in their order, which a real crystal may have lost at 300 K. Another order, even of nearly the same energy, can halve or double a heavy mass.", "Coordinates of k are in the reciprocal axes of the conventional cell.", "The remaining notes are on the crystal's structure and ground state.", "r²SCAN can choose the wrong magnetic order, or give one to a crystal that really has none."], "caution": "Some of these results are doubtful; see the notes after them.", "structure": {"cell": {"a": 9.603, "c": 13.412}, "sites": [["Sr", "18e", 0.332, 0, 0.25], ["Rh", "12c", 0, 0, 0.1468], ["O", "18e", 0.8442, 0, 0.25], ["O", "36f", 0.0011, 0.1695, 0.4167]], "relaxed_in": "r²SCAN", "starting_structure": "a calculated one from the Alexandria database"}, "values": {"electron_mass_mₑ": 10, "electron_masses_by_direction_mₑ": {"in the ab plane": 8.9, "along c": 16}, "electron_density_of_states_mass_mₑ": 17, "effective_density_of_conduction_states_at_300_K_per_cm3": 1.7e+21, "conduction_bottom_at": "near k = (0, 0.31, 0.52)", "distance_to_the_next_conduction_band_of_its_spin_eV": 0.0, "hole_mass_mₑ": 4.9, "hole_masses_by_direction_mₑ": {"in the ab plane": 9.4, "along c": 2.5}, "hole_density_of_states_mass_mₑ": 13, "effective_density_of_valence_states_at_300_K_per_cm3": 1.2e+21, "valence_top_at": "near k = (0.17, 0.03, 0.08)", "distance_to_the_next_valence_band_of_its_spin_eV": 0.0}, "ground_state": {"method": "r²SCAN", "program": "dft", "energy_above_hull_meV_per_atom": 17, "magnetic_order": "antiferromagnetic"}, "notes_on_the_results": {"notes": ["HSE06 puts the valence top at Γ, so the holes' masses may differ from these.", "The gap of these bands, 0.97 eV, is well under HSE06's, 2.08, so their edges may be other states than the real ones, or have other shapes.", "The remaining notes are on the crystal's structure and ground state.", "Without a U, the gap in r²SCAN of a compound with moments on an open d shell can be several times too narrow.", "The ground state leaves out spin–orbit coupling, which is strong on Rh, and can change or remove the moments, and with them the order and any gap."], "on_the_method": {"known_error": "We have no test on magnets or on bands as narrow as its electrons' and holes', whose masses depend strongly on the functional, and whose real carriers often hop as small polarons."}}, "run_times": {"this_property": ["r²SCAN single point with band energies, 6 runs (28 atoms, 112 k-points, spin-polarised): from 34 s (bands at 26 k-points) to 6.1 min (bands at 320 k-points) on 16 vCPUs (Intel Xeon), summing to 17 min.", "BoltzTraP2, band interpolation and Boltzmann transport (28 atoms, 26 bands, 319 irreducible k-points): 8 s on 4 vCPUs (Intel Xeon).", "Together these used 4.5 vCPU-hours."]}}